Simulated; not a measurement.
{"formula": "ZnInGaO4", "space_group": "Cmcm", "property": "lattice thermal conductivity", "of": {"temperature_K": 600}, "method": {"name": "the phonons' Boltzmann equation with three-phonon, four-phonon and isotope scattering, and wave-like tunnelling between branches, on forces from r²SCAN", "program": "The DFT code, phono3py 4.13 and FourPhonon 1.3, with our own scripts for the force constants", "known_error": "In our test of r²SCAN near 300 K on 44 crystals that are bonded in three dimensions, it lay typically 13% above single crystals' measured values and 50% above polycrystals', and one in ten was off by a factor of 2."}, "notes": ["The crystal is taken as perfectly ordered, and any mixing of its elements on one kind of site, as in a solid solution, would usually lower the conductivity, and greatly if their masses differ widely.", "The conductivity is a mean over directions, for the perfect lattice as it is at 0 K, whether or not that survives to this temperature.", "The force constants were fitted to the forces in 100 randomly displaced supercells, with Born charges found by perturbation theory with r²SCAN.", "The strongest bonds set the cubic forces' share, which says little of a loosely held atom.", "The carriers' medians are weighted by the heat that each mode carries, and that of the free path needn't be the product of the other two. These medians follow whichever modes still carry the heat, so more scattering can raise them.", "Branches are counted from the lowest at each wavevector.", "The phonons' mesh has 630 wavevectors, and a listed mode's share of the heat is that of all its equivalent wavevectors together. The modes nearest Γ also stand for the longer waves that the mesh misses, so their shares, and those of the lowest frequencies, depend on the mesh. The four-phonon rates are sampled at random, so the lifetime and share of a mode that is scattered mostly that way can be far off.", "Tunnelling between branches is in the conductivity, and is left out of the shares of the heat and of the medians. Tunnelling isn't calculated again for any figure in grains, with one isotope or without four-phonon scattering.", "The grains' walls are taken to scatter every phonon.", "Wavevectors q are in the reciprocal axes of the conventional cell.", "The remaining notes are on the crystal's structure and ground state.", "The gap of an oxide of Zn, Cd, In or tetravalent Sn in r²SCAN is often half the real one."], "caution": "The crystal's structure or ground state is in some doubt; see the notes after the results.", "structure": {"cell": {"a": 5.797, "b": 8.96, "c": 6.419}, "sites": [["Zn", "4c", 0, 0.3383, 0.25], ["In", "4a", 0, 0, 0], ["Ga", "4c", 0, 0.6536, 0.25], ["O", "8f", 0, 0.2367, 0.5119], ["O", "8g", 0.2389, 0.5086, 0.25]], "relaxed_in": "r²SCAN", "starting_structure": "a calculated one from the Alexandria database"}, "values": {"conductivity_W_per_m_K": 8.6, "conductivity_by_axis_W_per_m_K": {"a": 7.6, "b": 7.4, "c": 11}, "isotopically_pure_conductivity_W_per_m_K": 8.6, "conductivity_in_100_nm_grains_W_per_m_K": 6.0, "lattice_thermal_diffusivity_mm2_per_s": 2.6, "isochoric_heat_capacity_MJ_per_m3_K": 3.24, "heat_carriers": {"median_free_path_nm": 34, "median_speed_km_per_s": 3.2, "median_lifetime_ps": 9.4, "percent_of_heat_capacity_that_carries_half_the_heat": 1.0}, "frequency_below_which_heat_is_carried_cm-1": {"50%": 74, "90%": 199}, "percent_of_heat_by_frequency_cm-1": {"0 to 50": 26, "50 to 100": 44, "100 to 150": 12, "150 to 200": 9, "200 to 250": 5, "250 to 300": 2, "over 300": 4}, "percent_of_heat_by_branch": {"1": 19, "2": 28, "3": 19, "4": 6, "5": 1, "6": 2, "7 to 42": 25}, "modes_that_carry_the_most_heat": [{"branch": 2, "at": "q = (0, 1/5, 0)", "equivalent_wavevectors": 2, "frequency_cm-1": 26, "speed_km_per_s": 3.4, "lifetime_ps": 140, "percent_of_heat": 3.1}, {"branch": 2, "at": "q = (0, 0, 1/7)", "equivalent_wavevectors": 2, "frequency_cm-1": 26, "speed_km_per_s": 3.5, "lifetime_ps": 130, "percent_of_heat": 3.0}, {"branch": 3, "at": "q = (1/9, 1/5, 1/7)", "equivalent_wavevectors": 8, "frequency_cm-1": 78, "speed_km_per_s": 6.1, "lifetime_ps": 9.4, "percent_of_heat": 2.0}, {"branch": 3, "at": "q = (1/9, 1/5, 0)", "equivalent_wavevectors": 4, "frequency_cm-1": 61, "speed_km_per_s": 6.1, "lifetime_ps": 17, "percent_of_heat": 1.9}, {"branch": 2, "at": "q = (1/9, 1/5, 1/7)", "equivalent_wavevectors": 8, "frequency_cm-1": 43, "speed_km_per_s": 3.9, "lifetime_ps": 22, "percent_of_heat": 1.9}, {"branch": 3, "at": "q = (0, 1/5, 1/7)", "equivalent_wavevectors": 4, "frequency_cm-1": 75, "speed_km_per_s": 6.8, "lifetime_ps": 12, "percent_of_heat": 1.9}, {"branch": 3, "at": "q = (0, 0, 1/7)", "equivalent_wavevectors": 2, "frequency_cm-1": 54, "speed_km_per_s": 7.0, "lifetime_ps": 19, "percent_of_heat": 1.9}, {"branch": 2, "at": "q = (0, 1/5, 1/7)", "equivalent_wavevectors": 4, "frequency_cm-1": 36, "speed_km_per_s": 3.3, "lifetime_ps": 51, "percent_of_heat": 1.8}], "heat_capacity_weighted_anharmonic_linewidth_percent_of_frequency": 3.8, "cubic_forces_at_classical_thermal_displacements_percent_of_harmonic": 25, "four_phonon_percent_of_heat_carrying_phonons_scattering": 15, "tunnelling_percent_of_conductivity": 7}, "ground_state": {"method": "r²SCAN", "program": "dft", "energy_above_hull_meV_per_atom": 62, "magnetic_order": "none"}, "notes_on_the_results": {"notes": ["The conductivity would be 20% higher without four-phonon scattering, and unchanged in the relaxation-time approximation.", "Our own correction for the longest sound waves, which phono3py's mesh samples poorly, gives 12% of the conductivity.", "A separate calculation of its harmonic spectrum, by frozen waves, found no imaginary mode at its own wavevectors.", "The remaining notes are on the crystal's structure and ground state.", "Another structure of this formula, one from the Materials Project in space group R3m, lies 40 meV per atom below the crystal."]}, "run_times": {"this_property": ["Drawing of randomly displaced supercells: 2 s on 4 vCPUs (Intel Xeon).", "r²SCAN single point, 90 runs: from 6 s (56 atoms, 2×2×2 k-mesh) to 31 s (70 atoms, 18 k-points) on 16 vCPUs (AMD EPYC), summing to 18 min.", "r²SCAN single point, 14 runs (42 atoms): from 14 s (2×2×2 k-mesh) to 26 s (12 k-points) on 4 vCPUs (AMD EPYC), summing to 4.3 min.", "r²SCAN DFPT permittivity and Born charges with their ground state (14 atoms, 96 k-points, further k-points of its own for the field's response): 48 s on 16 vCPUs (AMD EPYC).", "phono3py and FourPhonon, phonon Boltzmann transport with three-phonon scattering and randomly sampled four-phonon processes, after a fit of force constants to given forces (14 atoms, 630 three-phonon q-points): 4.5 min on 16 vCPUs (Intel Xeon).", "Together these used 6.5 vCPU-hours."]}}